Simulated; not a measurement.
{"formula": "Ba2InSbO6", "space_group": "Fm-3m", "property": "point defect", "of": {"defect": "interstitial H"}, "method": {"name": "r²SCAN supercell at one k-point, searched from several starting structures in PBEsol, relaxed in VASP, given its energies by single points in our DFT code, corrected for its size, and set against HSE06's band edges", "program": "VASP 6.6.1 for the supercells' structures, with our DFT code for their energies, our DFT code for the band edges and the permittivity, and pydefect 0.10.1 for the correction", "known_error": "Hydrogen's levels were 0.07 eV from measured ones on average in eight semiconductors; formation energies were 0.5 eV off for Schottky and Frenkel pairs, nearly all in halides, and a like calculation of neutral oxygen vacancies was 0.8 eV off. All those tests but the oxygen vacancies' had VASP's energies for the supercells, and not our DFT code's. The cells weren't relaxed again in our DFT code, which would usually change the energies only slightly."}, "notes": ["Charges from +1 to −1 were calculated, in a supercell of 60 atoms whose images lie 10.2 Å apart. There, at one mean-value k-point, away from Γ, VASP relaxed eight defect structures with PBEsol, and then, with r²SCAN, the best at each charge that the defect held. A relaxation stops, often at its first step in the second functional, once it is predicted to gain under 4 meV more in the first or 8 meV in the second, and that gain is counted. One that runs out of steps may have up to 50 meV left. The size correction (after Kumagai and Oba) uses a static permittivity of 18.2.", "Only its likeliest places were calculated, so a lower one may have been missed. Only the nearest neighbours are listed, so longer bonds may be left out. HSE06 often makes so wide a gap too narrow, by a few tenths of an eV or, in the widest, by over 2 eV, so levels may lie further from one edge or both than is given, and one just inside the true gap may be missed. The edges' error also passes into the formation energies of charged states, and of those with a shallow or localised carrier.", "The remaining notes are on the crystal's structure and ground state.", "The gap of an oxide of Zn, Cd, In or tetravalent Sn in r²SCAN is often half the real one."], "values": {"host_band_gap_eV": 2.62, "stable_charges": [1, 0], "transition_levels": [{"charges": "+1/0", "above_valence_band_eV": 2.61, "below_conduction_band_eV": 0.01, "kind": "shallow donor"}], "formation_energy_with_fermi_level_at_valence_band_top_eV": {"+1": -1.43, "0": 1.18}, "formation_energy_with_fermi_level_in_mid_gap_eV": -0.12, "growth_for_these_energies": {"favours_the_defect": "most", "chemical_potentials_from_elements_at_0_K_eV": {"H": -0.71}, "in_equilibrium_with": ["H₂ gas at 1000 K and 1 bar"]}}, "structure": {"cell": {"a": 8.291}, "sites": [["Ba", "8c", 0.25, 0.25, 0.25], ["In", "4a", 0, 0, 0], ["Sb", "4b", 0.5, 0.5, 0.5], ["O", "24e", 0.26, 0, 0]], "relaxed_in": "r²SCAN", "starting_structure": "a calculated one from the Materials Cloud three-dimensional crystals database, as copied in the data set Massive Atomic Diversity"}, "ground_state": {"method": "r²SCAN", "program": "our DFT code", "energy_above_hull_meV_per_atom": 0, "magnetic_order": "none"}, "notes_on_the_results": {"notes": ["Aligned by the mean electrostatic potential, HSE06's valence-band top lies 0.83 eV below r²SCAN's, and its conduction-band bottom 0.21 eV above r²SCAN's, whose gap is 1.57 eV with the supercell's settings. These values leave out spin–orbit coupling, which hardly changes the ground state's gap. Unless it is said below, a deep level stays put while those edges move, so its depth changes by that edge's shift.", "The formation energies and levels are from single points in our DFT code with r²SCAN, at the same k-point, on the structures that VASP relaxed: the perfect cell's and the defect's at a charge of +1. The elements' energies are our DFT code's too, as the chemical potentials are. The structures, the spins, the orbitals that decide which states count and the band masses are VASP's. So are r²SCAN's own gap and band edges above.", "The level (+1/0) is shallow: no deeper state of its electron was found by a search that began in PBEsol, and a hydrogen-like model with a calculated band mass of 0.21 free-electron masses binds it by under 0.01 eV.", "At a charge of +1, it has 1 O at 0.96 Å.", "H₂ is taken as no richer than at 1000 K and 1 bar, and all else is at 0 K. Steam and hydrogen's other gaseous compounds are counted only as solids at 0 K, so in a crystal that hydrogen reduces easily the true formation energy is higher. With the Fermi level less than 1.43 eV above the valence-band top its energy is below zero, so it would form until it had pushed the Fermi level back."]}, "run_times": {"this_property": ["Our DFT code, HSE06 single point (10 atoms, 4×4×4 k-mesh): 19 s on 16 vCPUs (AMD EPYC).", "Our DFT code, r²SCAN single point with band energies (10 atoms, 5×5×5 k-mesh, bands at 4 k-points): 6 s on 4 vCPUs (AMD EPYC).", "Our DFT code, r²SCAN DFPT Γ-point phonons, permittivity and Born charges with their ground state (10 atoms, 5×5×5 k-mesh, further k-points of its own for the field's response): 25 s on 16 vCPUs (AMD EPYC).", "pydefect, finite-size charge corrections, 8 runs: 2 s each on 4 vCPUs (AMD EPYC), summing to 16 s.", "Our DFT code, r²SCAN single point, 2 runs (1 k-point): 68 s (61 atoms, charged cell) and 68 s (60 atoms) on 4 vCPUs (Intel Xeon).", "Its runs, timed or not, include those on the perfect crystal, and any on an element, but not those behind its hull of competing phases."]}}